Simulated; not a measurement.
{"formula": "KNa2MnCl6", "space_group": "P1", "property": "relaxed structure and formation energy", "method": {"name": "r²SCAN+U+rVV10 (U = 1.7 eV on Mn)", "program": "dft", "known_error": "On oxides and halides with a U in our tests, it missed measured formation enthalpies by 0.03 eV per atom and volumes by 2% on average. Its competing phases and elements may have used any of our builds. Put on one zero, their energies agreed within 0.13 meV per atom in nine of ten, but about one magnetic run in fifty ended in another state."}, "notes": ["A learned potential took the relaxation's first steps, and DFT finished it. No distortion of lower symmetry was looked for, except any that an order of spins or orbitals brings, so the crystal may be unstable against one.", "The hull is built from a list of measured and predicted phases of these elements, in the same method. Most of those were relaxed by a learned potential and then loosely by DFT, which in a few left the potential's cell as it was.", "The energies of the metals with a U, and of O₂, F₂ and Cl₂, each have a shift that is fitted to measured formation enthalpies.", "A label such as Na1 counts that element's sites, in the structure's order.", "The formation energy is relative to bcc K, bcc Na, Mn's fitted energy and Cl₂'s fitted energy.", "Our list of phases has no other structure of this formula, so none was compared.", "In our tests on five chlorides and bromides, the gap in r²SCAN with a U was up to 1.5 eV too narrow.", "r²SCAN+U+rVV10 can choose the wrong magnetic order, or give one to a crystal that really has none."], "caution": "Some of these results are doubtful; see the notes after them.", "structure": {"cell": {"a": 6.749, "b": 6.801, "c": 7.25, "alpha": 65.34, "beta": 62.36, "gamma": 63.17}, "sites": [["K", "1a", 0, 0, 0], ["Na", "1a", 0.2816, 0.285, 0.1371], ["Na", "1a", 0.8129, 0.8172, 0.5836], ["Mn", "1a", 0.4799, 0.4886, 0.5508], ["Cl", "1a", 0.1113, 0.441, 0.777], ["Cl", "1a", 0.2454, 0.8591, 0.3277], ["Cl", "1a", 0.4347, 0.6662, 0.7871], ["Cl", "1a", 0.5543, 0.2654, 0.3395], ["Cl", "1a", 0.6543, 0.1144, 0.8038], ["Cl", "1a", 0.8351, 0.5678, 0.3342]], "relaxed_in": "r²SCAN+U+rVV10 (U = 1.7 eV on Mn)", "before_relaxation": {"source": "a calculated one from the Alexandria database", "space_group": "P1", "cell": {"a": 6.905, "b": 6.972, "c": 7.404, "alpha": 65.5, "beta": 62.22, "gamma": 63.34}, "sites": [["K", "1a", 0, 0, 0], ["Na", "1a", 0.2805, 0.2751, 0.1465], ["Na", "1a", 0.8102, 0.8134, 0.5989], ["Mn", "1a", 0.4778, 0.4874, 0.5539], ["Cl", "1a", 0.1207, 0.4371, 0.7748], ["Cl", "1a", 0.2346, 0.8583, 0.3327], ["Cl", "1a", 0.4291, 0.6676, 0.7807], ["Cl", "1a", 0.5484, 0.2735, 0.3471], ["Cl", "1a", 0.6516, 0.121, 0.8069], ["Cl", "1a", 0.8212, 0.5662, 0.3409]]}}, "values": {"formation_energy_eV_per_atom": -1.752, "energy_above_hull_meV_per_atom": 69, "band_gap_eV": 0.7, "gap_is_direct": false, "least_direct_gap_eV": 0.72, "density_g_per_cm3": 2.31, "volume_Å3_per_atom": 25.38, "magnetic_order": "ferromagnetic", "kind_of_order_is_decided_in_this_method": false, "net_moment_μB_per_formula_unit": 4.0, "dimensions_of_bonding": 3, "is_polar": true, "nearest_neighbours_Å": {"Mn–Cl": 2.32, "Na–Cl": 2.63, "K–Cl": 2.93}, "neighbours": {"K": "6 Cl at 2.93 to 3.21 Å [KCl₆ octahedron, angles 80 to 106°]", "Na1": "6 Cl at 2.71 to 2.95 Å [NaCl₆ octahedron, angles 66 to 104°]", "Na2": "6 Cl at 2.63 to 3.01 Å [NaCl₆ octahedron, uneven bonds, angles 71 to 104°]", "Mn": "6 Cl at 2.32 to 2.62 Å [MnCl₆ octahedron, uneven bonds, angles 85 to 96°]", "Cl1, Cl2, Cl5 and Cl6": "1 Mn at 2.34 to 2.62 Å, 2 Na at 2.63 to 2.94 Å and 1 K at 2.93 to 3.20 Å", "Cl3 and Cl4": "1 Mn at 2.32 to 2.33 Å, 2 Na at 2.71 to 3.01 Å and 1 K at 2.98 to 3.21 Å"}, "shortest_distances_of_other_pairs_Å": {"K–Na": 3.62, "Na–Mn": 3.64}, "lowest_mixture_of_other_formulas": [{"formula": "Na6MnCl8", "space_group": "Fm-3m", "share_of_atoms": 0.5, "formation_energy_eV_per_atom": -2.003, "structure_is_from": "the Materials Project"}, {"formula": "K2MnCl6", "space_group": "Fm-3m", "share_of_atoms": 0.45, "formation_energy_eV_per_atom": -1.639, "structure_is_from": "the Materials Project"}, {"formula": "MnCl2", "space_group": "R-3m", "share_of_atoms": 0.05, "formation_energy_eV_per_atom": -1.635, "structure_is_from": "the Materials Project"}], "energy_above_that_mixture_meV_per_atom": 69}, "notes_on_the_results": {"notes": ["Another state ties with parallel spins, which are shown by convention.", "The lowest orders that were compared lie within 1 meV per magnetic atom of each other, so in this method the crystal would order only below about 10 K, if at all, unless other pairs of spins couple more strongly.", "Through its 6 Cl, Na1 shares a face with 1 Mn, and corners with 6 Na (Na–Cl–Na 117 to 143°) and 3 Mn. Through its 6 Cl, Na2 shares edges with 3 Mn, and corners with 6 Na (Na–Cl–Na 117 to 143°). Through its 6 Cl, Mn shares a face with 1 Na, edges with 3 Na, and corners with 3 Na. That count leaves out K.", "The magnetic order is undecided, since the lowest states are too close to rank with confidence.", "Occupations of the d shells' natural orbitals, out of 1 for each spin, with U = 1.7 eV on Mn: Mn, majority 1.00 × 3, 0.99, 0.60 and minority 0.23, 0.15, 0.06, 0.05 × 2.", "The electrons with a U may settle in several states, and this is the lowest that a search found in this cell.", "The band gap is indirect, from the zone-boundary point k = (0, 0, 0.5) to the zone-boundary point k = (0.5, 0.5, 0). Both edges of the gap belong to the majority spin. The least direct gap within one spin lies at a point near k = (0.31, 0.41, −0.25). Here k is in the reciprocal axes of the conventional cell."]}, "run_times": {"relaxation_and_ground_state": ["The learned potential PET-OMat, first guess at the structure, which DFT may not use (10 atoms): 12 s on 4 vCPUs (AMD EPYC).", "r²SCAN+U+rVV10 single point, 17 runs (spin-polarised): from 12 s (10 atoms, 80 k-points, light settings) to 50 s (20 atoms, 90 k-points) on 16 vCPUs (Intel Xeon), summing to 6.7 min.", "r²SCAN+U+rVV10 single point, 2 runs (10 atoms, 3×3×3 k-mesh, spin-polarised, light settings): 20 to 41 s each on 4 vCPUs (Intel Xeon).", "r²SCAN+U+rVV10 search for the lowest filling of the orbitals, 2 runs (10 atoms, 12 k-points, spin-polarised, light settings): 36 to 37 s each on 4 vCPUs (Intel Xeon).", "r²SCAN+U+rVV10 relaxation, 2 runs (10 atoms, spin-polarised): 14 s (80 k-points, 2 steps) and 31 s (48 k-points, 6 steps) on 16 vCPUs (Intel Xeon).", "r²SCAN+U+rVV10 single point with band energies, 3 runs (10 atoms, 180 k-points, spin-polarised): from 26 s (bands at 15 k-points) to 91 s (bands at 262 k-points) on 16 vCPUs (Intel Xeon), summing to 3.4 min.", "Together these used 3.0 vCPU-hours."]}}